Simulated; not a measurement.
{"formula": "CrRu3Ga2", "space_group": "P4/mmm", "property": "magnetocrystalline anisotropy and orbital moments", "method": {"name": "r²SCAN with spin–orbit coupling, in the projected form, by second variation, summed by tetrahedra", "program": "dft", "known_error": "On 20 ferromagnetic metals in our tests, given their measured structures and orders, it had the measured easy direction for 16 and the anisotropy constant within a factor of two for 10, but another order can reverse its sign. r²SCAN has no unique form for spins that can tilt. On 60 random magnets with small cells, in the DFT code but with smearing, older PAW data and coarser k-meshes, the spin–orbit part in its multicollinear form, which we trust less, differed from the projected form's by a median of 21%, and had the other sign for 6. In the projected form, second variation came within 10% of self-consistent runs for 56 of the 58 of those that had both."}, "notes": ["The anisotropy field is 2K/M, the magnetic hardness is √(K/μ₀M²), and the bound on the energy product is for a coercivity as large as that field.", "The anisotropy is for 0 K, and includes the dipolar energy. We haven't tested the orbital moments against measurements.", "An element's sites are numbered as they come in the structure.", "The remaining notes are on the crystal's structure and ground state.", "r²SCAN puts the magnetic metals Cr, Fe and Co too low in energy beside many of their compounds, so one that has been made can seem unstable, most of all where that element is among its competing phases.", "r²SCAN can give a metal moments that are too large, or that the real one lacks, and can choose the wrong order."], "structure": {"cell": {"a": 2.975, "c": 9.039}, "sites": [["Cr", "1a", 0, 0, 0], ["Ru", "1d", 0.5, 0.5, 0.5], ["Ru", "2h", 0.5, 0.5, 0.1644], ["Ga", "2g", 0, 0, 0.3348]], "relaxed_in": "r²SCAN", "starting_structure": "a calculated one from the Alexandria database"}, "values": {"anisotropy_constant_MJ_per_m3": 1.23, "anisotropy_energy_meV_per_magnetic_atom": 0.62, "easy_axis": "c", "direction_is_clear_of_the_k_point_error": true, "anisotropy_field_T": 15, "magnetic_hardness_parameter": 5.87, "bound_on_the_energy_product_kJ_per_m3": 9, "spin_magnetisation_T": 0.21, "orbital_moments_μB": {"spins along c": {"Cr": 0.012, "Ru1": 0.011, "Ru2": 0.036}, "spins along a": {"Cr": 0.006, "Ru1": 0.007, "Ru2": 0.031}}}, "ground_state": {"method": "r²SCAN", "program": "dft", "energy_above_hull_meV_per_atom": 24, "magnetic_order": "ferromagnetic"}, "notes_on_the_results": {"notes": ["Spin–orbit coupling is added to the collinear state by second variation. In r²SCAN the spin moments within atomic spheres are Cr 2.06, Ru1 −0.10, Ru2 −0.28 μB.", "The easy axis is c. Spins at right angles to it, along a, cost 0.62 meV per magnetic atom more, so K = 1.23 MJ/m³, to within about 0.07 from the k-points and how they are summed.", "In meV per magnetic atom, the energy along a less that along c is made of +0.62 from spin–orbit coupling in second variation with smearing, +0.04 from removing the smearing and −0.04 from the dipolar fields between the atoms (without a sample's shape). Half the change in each element's spin–orbit energy is Cr −0.09, Ru +0.67, Ga +0.00. That splits what two elements cause together equally between them, and would add up to the first part if second order were exact.", "Orbital moments are means over a site's atoms, projected on orthogonalised (Löwdin) atomic orbitals, in second variation, and positive where parallel to the atom's spin.", "The dipolar part is summed over the spin density of the run without spin–orbit coupling. It leaves out each atom's field on itself, taking an atom to be all the points that lie nearest to it.", "In its projected form, r²SCAN sees the spin density only along the direction that is being tested, so a tilt of the spins away from that direction has no exchange field.", "The finest k-mesh has 3,888 points. The directions' energies are summed on it by tetrahedra, which have no smearing but converge more slowly with the k-mesh. The density, the spin and orbital moments and the elements' shares have a Gaussian smearing of 0.1 eV. The PAW data and the cutoff, of 528 eV, are the defaults of the DFT code."]}, "run_times": {"this_property": ["r²SCAN single point (6 atoms, 486 k-points, spin-polarised): 12 s on 4 vCPUs (Intel Xeon).", "NumPy and SciPy, dipolar sum over the spin density: 2 s on 4 vCPUs (Intel Xeon).", "r²SCAN single point with force-theorem magnetic anisotropy, continued from the converged state (6 atoms, 486 k-points, 3,888-point k-mesh for the non-self-consistent bands, spin-polarised): 81 s on 4 vCPUs (Intel Xeon).", "Together these used 6.3 vCPU-minutes."]}}